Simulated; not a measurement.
{"formula": "TlInSn2Cl8", "space_group": "P-1", "property": "orbital make-up of the electronic states", "method": {"name": "r²SCAN+rVV10, with Löwdin's projections of the states", "program": "our DFT code", "known_error": "In our tests on 61 crystals, our DFT code and VASP agreed within 0.05 eV on a centre and 1 point on a share nine times in ten, but another choice of orbitals often changes a share by 10 to 60% of itself, and typically moves a centre by 0.1 eV, or by 0.3 for an early metal's d and 0.7 for a metal's p."}, "notes": ["Our DFT code projects the states on free atoms' orbitals, made orthogonal by Löwdin's method, and our own script averages over energy, so counts and shares are approximate.", "A shell's centre is the mean energy of the middle 80% of its filled states, over all its element's atoms, and its marks are the means around their 10% and 90% points. Its count includes its share of the bonds, so a formally empty shell has one too.", "Energies are from the valence-band top, and states are counted down to −17 eV. A shell may have gaps between its marks, so its centre is a mean and needn't be a level. Weight in a distant band can pull a mark far out, and the centre too.", "The shares of the highest filled and the lowest empty state are means over any states that are degenerate with them. Those within 0.3 eV can differ, since a flatter band nearby can outweigh that state.", "The rest of the states lies in shells that aren't named, such as most elements' outer s, or in no orbital, as between the atoms.", "These states are calculated without spin–orbit coupling, which would split In 5p, Sn 5p and Tl 6p.", "The remaining notes are on the crystal's structure and ground state.", "Without spin–orbit coupling, the gap in r²SCAN+rVV10 of a halide of Tl or Pb is typically about 10% too narrow."], "values": {"filled_shells": {"Tl 6s": {"electrons_per_atom": 2.0, "centre_eV": -3.07, "lower_mark_eV": -4.7, "upper_mark_eV": -0.6}, "Tl 6p": {"electrons_per_atom": 0.7, "centre_eV": null, "lower_mark_eV": null, "upper_mark_eV": -1.6}, "In 5s": {"electrons_per_atom": 0.8, "centre_eV": -6.8, "lower_mark_eV": -15.1, "upper_mark_eV": -4.5}, "In 5p": {"electrons_per_atom": 1.4, "centre_eV": null, "lower_mark_eV": null, "upper_mark_eV": -2.7}, "Sn 5s": {"electrons_per_atom": 1.9, "centre_eV": -4.34, "lower_mark_eV": -7.3, "upper_mark_eV": -0.3}, "Sn 5p": {"electrons_per_atom": 1.3, "centre_eV": null, "lower_mark_eV": null, "upper_mark_eV": -1.0}, "Cl 3p": {"electrons_per_atom": 5.4, "centre_eV": -2.19, "lower_mark_eV": -4.3, "upper_mark_eV": -0.9}}, "shares_within_0.3_eV_of_the_valence_band_top_percent": {"Cl 3p": 61, "Sn 5s": 26, "Sn 5p": 6, "Tl 6s": 4, "the rest": 1}, "shares_within_0.3_eV_of_the_conduction_band_bottom_percent": {"In 5s": 34, "Sn 5p": 29, "Cl 3p": 24, "Sn 5s": 1, "Tl 6p": 1, "the rest": 10}, "shares_of_the_highest_filled_state_percent": {"Cl 3p": 64, "Sn 5s": 23, "Tl 6s": 7, "Sn 5p": 4, "the rest": 1}, "shares_of_the_lowest_empty_state_percent": {"In 5s": 33, "Sn 5p": 32, "Cl 3p": 22, "Tl 6p": 3, "Sn 5s": 1, "the rest": 8}}, "structure": {"cell": {"a": 6.003, "b": 6.942, "c": 8.149, "alpha": 87.63, "beta": 74.15, "gamma": 93.22}, "sites": [["Tl", "1a", 0, 0, 0], ["In", "1b", 0, 0, 0.5], ["Sn", "2i", 0.4599, 0.4223, 0.2639], ["Cl", "2i", 0.2162, 0.2202, 0.6434], ["Cl", "2i", 0.1487, 0.7116, 0.6211], ["Cl", "2i", 0.2461, 0.5935, 0.0309], ["Cl", "2i", 0.3573, 0.0526, 0.2286]], "relaxed_in": "r²SCAN+rVV10", "starting_structure": "a calculated one from the Alexandria database"}, "ground_state": {"method": "r²SCAN+rVV10", "program": "our DFT code", "energy_above_hull_meV_per_atom": 36, "magnetic_order": "none"}, "notes_on_the_results": {"notes": ["Part of Tl 6p lies far down, among the s bands, which pull its lower mark down to −15.0 eV, and can pull its centre too, which comes out at −5.27 eV, so neither is given as a value.", "Part of In 5p lies far down, among the s bands, which pull its lower mark down to −14.8 eV, and can pull its centre too, which comes out at −7.90 eV, so neither is given as a value.", "Part of Sn 5p lies far down, among the s bands, which pull its lower mark down to −14.7 eV, and can pull its centre too, which comes out at −4.35 eV, so neither is given as a value."]}, "run_times": {"this_property": ["Our DFT code, r²SCAN+rVV10 single point with density of states (12 atoms, 80 k-points, 560-point k-mesh for the density of states): 22 s on 16 vCPUs (AMD EPYC)."]}}